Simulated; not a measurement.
{"formula": "V12CuGa3", "space_group": "Pmmm", "property": "orbital make-up of the electronic states", "method": {"name": "r²SCAN, with Löwdin's projections of the states", "program": "our DFT code", "known_error": "In our tests on 61 crystals, our DFT code and VASP agreed within 0.05 eV on a centre and 1 point on a share nine times in ten, but another choice of orbitals often changes a share by 10 to 60% of itself, and typically moves a centre by 0.1 eV, or by 0.3 for an early metal's d and 0.7 for a metal's p."}, "notes": ["Our DFT code projects the states on free atoms' orbitals, made orthogonal by Löwdin's method, and our own script averages over energy, so counts and shares are approximate.", "A shell's centre is the mean energy of the middle 80% of its filled states, over all its element's atoms, and its marks are the means around their 10% and 90% points. Its count includes its share of the bonds, so a formally empty shell has one too.", "Energies are from the Fermi level, and states are counted down to −12 eV, or −17 for V 3d, Ga 4s and Ga 4p. A shell may have gaps between its marks, so its centre is a mean and needn't be a level. Weight in a distant band can pull a mark far out, and the centre too.", "Densities of states are of both spins, and are converged to about 5%, except beside narrow peaks and in dips. Those at the Fermi level are averaged over about 0.1 eV, so beside a steep edge they take in its tail.", "The rest of the states lies in shells that aren't named, such as most elements' outer s, or in no orbital, as between the atoms. Most metals' empty p shells aren't projected on, so their neighbours' counts and shares take in part of that weight.", "The remaining notes are on the crystal's structure and ground state.", "r²SCAN can give a metal moments that are too large, or that the real one lacks, and can choose the wrong order."], "caution": "The crystal's structure or ground state is in some doubt; see the notes after the results.", "values": {"filled_shells": {"V 3d": {"electrons_per_atom": 4.0, "centre_eV": -1.54, "lower_mark_eV": -3.5, "upper_mark_eV": -0.3}, "Cu 3d": {"electrons_per_atom": 9.6, "centre_eV": -3.76, "lower_mark_eV": -4.2, "upper_mark_eV": -2.5}, "Ga 4s": {"electrons_per_atom": 1.2, "centre_eV": -7.34, "lower_mark_eV": -8.4, "upper_mark_eV": -4.2}, "Ga 4p": {"electrons_per_atom": 2.8, "centre_eV": -2.93, "lower_mark_eV": -4.8, "upper_mark_eV": -1.1}}, "states_at_the_fermi_level_per_eV_per_atom": 0.98, "mean_states_per_eV_per_atom_in_ranges_from_the_fermi_level": {"−1.5 to 0 eV": 1.15, "−0.3 to 0 eV": 1.02, "0 to 0.3 eV": 0.98, "0 to 1.5 eV": 0.79}, "shares_at_the_fermi_level_percent": {"V 3d": 84, "Ga 4p": 5, "Cu 3d": 1, "the rest": 9}, "states_at_the_fermi_level_per_eV_per_atom_of_its_element": {"V 3d": 1.11, "Cu 3d": 0.22, "Ga 4s": 0.018, "Ga 4p": 0.26}}, "structure": {"cell": {"a": 4.772, "b": 4.777, "c": 9.574}, "sites": [["V", "2m", 0, 0.2537, 0], ["V", "2n", 0, 0.2486, 0.5], ["V", "2s", 0.5, 0, 0.1209], ["V", "2s", 0.5, 0, 0.3721], ["V", "4x", 0.2517, 0.5, 0.2472], ["Cu", "1f", 0.5, 0.5, 0], ["Ga", "1h", 0.5, 0.5, 0.5], ["Ga", "2q", 0, 0, 0.25]], "relaxed_in": "r²SCAN", "starting_structure": "a calculated one from the Alexandria database"}, "ground_state": {"method": "r²SCAN", "program": "our DFT code", "energy_above_hull_meV_per_atom": 36, "magnetic_order": "antiferromagnetic"}, "notes_on_the_results": {"notes": ["Within 1.5 eV of the Fermi level the density of states, per eV and atom and averaged over about 0.1 eV, is highest (1.71) at the lower end of that range. Within 1.5 eV of the Fermi level it is lowest (0.60) at +0.80 eV.", "The remaining notes are on the crystal's structure and ground state.", "In its magnetic order, a distortion shifts atoms by up to 0.07 Å, which is averaged out in the structure that is given."]}, "run_times": {"this_property": ["Our DFT code, r²SCAN single point with density of states (16 atoms, 256 k-points, 1,372-point k-mesh for the density of states, spin-polarised): 10 min on 16 vCPUs (AMD EPYC)."]}}